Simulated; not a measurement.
{"formula": "LaPdGeSi2", "space_group": "I4mm", "property": "relaxed structure and formation energy", "method": {"name": "r²SCAN", "program": "dft", "known_error": "On alloys and other crystals with few anions or none in our tests, it missed measured formation enthalpies by 0.05 eV per atom and volumes by 1.5% on average. Its competing phases and elements may have used any of our builds. Put on one zero, their energies agreed within 0.13 meV per atom in nine of ten, but about one magnetic run in fifty ended in another state."}, "notes": ["A learned potential took the relaxation's first steps, and DFT finished it. No distortion of lower symmetry was looked for, except any that an order of spins or orbitals brings, so the crystal may be unstable against one.", "The hull is built from a list of measured and predicted phases of these elements, in the same method. Most of those were relaxed by a learned potential and then loosely by DFT, which in a few left the potential's cell as it was.", "In our tests the cohesive energies of 22 transition metals missed by 0.4 eV per atom on average, and a compound carries its elements' errors in proportion.", "The states at the Fermi level are averaged over about 0.1 eV.", "Our list of phases has no other structure of this formula, so none was compared."], "structure": {"cell": {"a": 4.405, "c": 9.837}, "sites": [["La", "2a", 0, 0, 0], ["Pd", "2a", 0, 0, 0.3426], ["Ge", "2a", 0, 0, 0.599], ["Si", "4b", 0, 0.5, 0.2398]], "relaxed_in": "r²SCAN", "before_relaxation": {"source": "a calculated one from the Open Quantum Materials Database", "space_group": "I4mm", "cell": {"a": 4.426, "c": 9.846}, "sites": [["La", "2a", 0, 0, 0], ["Pd", "2a", 0, 0, 0.3433], ["Ge", "2a", 0, 0, 0.5989], ["Si", "4b", 0, 0.5, 0.2396]]}}, "values": {"formation_energy_eV_per_atom": -0.699, "energy_above_hull_meV_per_atom": 37, "cohesive_energy_eV_per_atom": 4.95, "band_gap_eV": 0.0, "states_at_fermi_level_per_eV_per_atom": 0.23, "unenhanced_sommerfeld_coefficient_mJ_per_K2_per_mol_of_atoms": 0.53, "density_g_per_cm3": 6.51, "volume_Å3_per_atom": 19.08, "magnetic_order": "none", "dimensions_of_bonding": 3, "is_polar": true, "nearest_neighbours_Å": {"Pd–Si": 2.42, "Pd–Ge": 2.52, "La–Si": 3.23}, "neighbours": {"La": "8 Si (4 at 3.23 and 4 at 3.38 Å), 4 Ge at 3.26 Å and 5 Pd (1 at 3.37 and 4 at 3.48 Å)", "Pd": "4 Si at 2.42 Å, 1 Ge at 2.52 Å and 5 La (1 at 3.37 and 4 at 3.48 Å)", "Ge": "1 Pd at 2.52 Å, 4 Si at 2.60 Å and 4 La at 3.26 Å", "Si": "2 Pd at 2.42 Å, 2 Ge at 2.60 Å, 4 Si at 3.11 Å and 4 La (2 at 3.23 and 2 at 3.38 Å)"}, "lowest_mixture_of_other_formulas": [{"formula": "LaPdGeSi", "space_group": "P2_1/m", "share_of_atoms": 0.8, "formation_energy_eV_per_atom": -0.919, "structure_is_by_analogy": true}, {"formula": "Si", "share_of_atoms": 0.2}], "energy_above_that_mixture_meV_per_atom": 37}, "notes_on_the_results": {"notes": ["The formation energy is relative to double hcp La, fcc Pd (ferromagnetic in r²SCAN, unlike the real metal; the moments lower that metal by about 10 meV per Pd atom), diamond Ge and diamond Si.", "No lower state came from starting with parallel spins."]}, "run_times": {"relaxation_and_ground_state": ["The learned potential PET-MAD, first guess at the structure, which DFT may not use (5 atoms): 14 s on 4 vCPUs (AMD EPYC).", "r²SCAN single point, 5 runs (5 atoms): from 8 s to 14 s (both of those: 400 k-points, spin-polarised, light settings) on 4 vCPUs, summing to 55 s.", "r²SCAN relaxation, 2 runs (5 atoms, 5 steps): 12 s (400 k-points) and 23 s (972 k-points) on 4 vCPUs (AMD EPYC).", "r²SCAN single point with band energies (5 atoms, 512 k-points, bands at 199 k-points): 20 s on 4 vCPUs (AMD EPYC).", "Together these used 8.3 vCPU-minutes."]}}